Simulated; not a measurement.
{"formula": "Ti10Ga3Sb3", "space_group": "P-62m", "property": "Bader charges", "method": {"name": "r²SCAN, with Bader's analysis of the density", "program": "our DFT code", "known_error": "In our tests on over 100 crystals, our DFT code's and VASP's mean charges of an element differed by 0.01 e in the median, and by about 0.3 e at most, in perchlorates, where our DFT code's match a calculation with all the electrons."}, "notes": ["Sites are numbered by element in the order of the structure's list, and are given only where an element's atoms differ by 0.05 e or more.", "A Bader charge is not an oxidation state: in a salt it's usually smaller, and in an alloy it also counts how the atoms share the space.", "Our own script averages the atoms' charges, and gives any maximum of the density on a bond between two like atoms of a non-metal or metalloid to those atoms.", "Electrons between the atoms, as in an electride, count as an atom's unless the density has a maximum there.", "The values leave out spin–orbit coupling."], "values": {"mean_charges_e": {"Ti": 1.02, "Ga": -1.61, "Sb": -1.79}, "charges_of_unlike_sites_e": {"Ti1": 1.09, "Ti2": 0.99, "Ti3": 0.99}, "mean_basin_volumes_Å3": {"Ti": 12.9, "Ga": 22.7, "Sb": 27.8}}, "structure": {"cell": {"a": 7.812, "c": 5.31}, "sites": [["Ti", "3f", 0.2502, 0, 0], ["Ti", "3g", 0.7601, 0, 0.5], ["Ti", "4h", "1/3", "2/3", 0.2398], ["Ga", "3f", 0.6138, 0, 0], ["Sb", "3g", 0.3971, 0, 0.5]], "relaxed_in": "r²SCAN", "starting_structure": "a calculated one from the Materials Project"}, "ground_state": {"method": "r²SCAN", "program": "our DFT code", "energy_above_hull_meV_per_atom": 48, "magnetic_order": "none"}, "run_times": {"this_property": ["Our DFT code, r²SCAN single point with Bader charges (16 atoms, 490 k-points): 77 s on 4 vCPUs (AMD EPYC)."]}}